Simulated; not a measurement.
{"step": "CH3OH* → CH3* + OH*", "covered_by": "tmm*, 3 in the cell, or 2.2 a nm²", "abbreviations": {"tmm": "trimethylenemethane, C4H6"}, "face": "Ru(10-15)", "about": "Part of a network of reactions for the thermal atomic layer deposition of Ru on itself. The slab was cut from the crystal at rev-vdW-DF2's lattice (a = 2.711, c = 4.276 Å), and is 7.2 Å thick, with its lowest 50% of atoms held. It has narrow (0001) terraces, between steps of both close-packed sorts. In rev-vdW-DF2's tests of this slab with Cl, CO and an adatom, a finer k-mesh than the energies' moved an energy of adsorption by up to 0.01 eV (0.6%), a wider cell (where the site was the same) by 0.01 eV (0.6%), and more held layers by 0.13 eV (7.0%), where the percentages are of those energies' mean size.", "method": "Plane-wave PAW DFT in our DFT code. rev-vdW-DF2 made the structures and vibrations, from starts that learned potentials proposed, and r²SCAN+rVV10, optB88-vdW and RPBE are single points on those structures. optB88-vdW is close kin to rev-vdW-DF2, so their agreement shows little. RPBE has no dispersion, so it binds large fragments too weakly, to the slab and to each other. A star marks what is adsorbed. Energies are electronic, with no zero-point energy unless they say so. PET-MAD ran with D3 dispersion. The slab is Ru80, with its lowest 40 atoms held, in a cell of 1.35 nm² by 25 Å, with a dipole correction. Its k-mesh is 2×2 shifted for structures and 3×3 for energies, which are extrapolated from a Gaussian smearing of 0.2 eV. Each energy had a search for lower electronic states. rev-vdW-DF2's also tested for a magnet, and the other methods have spin only where it found one. In a bond or a structure the slab's atoms are marked (s) and the layer's (l), and z is from the slab's highest atom under the layer alone. Atoms count as bonded within 1.22 times the sum of their covalent radii plus 0.1 Å, and hollows of different stacking aren't told apart. Wavenumbers are with the slab held still, so by the reduced mass the stretch of a bond to one of its atoms is too low, by up to about half where that atom is much the lighter. The layer is held still too, so the stretch of a heavy atom's bond to one of its light atoms can be several times too low. The layer's copies are spectators, and whatever the equation names is added to them. Every structure has that same count, which stay whole on the slab but are arranged anew, and its energy is taken against the layer alone, as its own search arranged it, which needn't be the lowest way. What is added can squeeze the spectators into the rest of a small cell, which can cost more than on a wide face at this coverage. Only a metal atom that is added, bare or in a complex, may bond to spectators, and not if one of its ligands is their like. Any other bond to one counts as another species, and so as another step. Whether such a layer would form, or last at a process's temperature, isn't tested here. Each reactant and product is at its lowest found, in a cell of its own with the whole layer.", "the_layer_alone_in_rev-vdW-DF2": {"copies_by_their_bonds": {"C to 1 Ru (×4)": 2, "C to 1 Ru (×3)": 1}}, "search": "The learned potential PET-MAD began 18 scans and 40 guesses with the bonds half made, tried tops in 112 further arrangements of the spectators, and refined the lowest. A further search put DFT's top on the clean face among the spectators. Another search began from a low pose of CH3OH* that DFT had relaxed. DFT tried only the lowest few paths, and a lower one may exist. Moves between sites, of the spectators too, are taken to be faster than the step.", "known_errors": ["Against 15 barriers of small molecules on Ru, Rh, Ir and NiAl, derived from measurements (three are those of functionals that match molecular beams, one of them RPBE), the mean absolute error was 0.41 eV (46% of the mean size) in rev-vdW-DF2, 0.50 (55%) in r²SCAN+rVV10, 0.35 (39%) in optB88-vdW and 0.16 (18%) in RPBE. On average rev-vdW-DF2 put the 7 from the gas 0.56 eV (77%) too low, the 5 splittings on the surface 0.29 eV (31%) too low and the 3 recombinations 0.28 eV (22%) too high. In rev-vdW-DF2, 29 differences between them of over 0.2 eV (0.87 on average) were 58% off, and 86% had the right sign. So rev-vdW-DF2 missed our pass mark (0.2 eV and 25%, with differences under 50% off and 85% right in sign). RPBE met it. Trends between faces are barely tested. No measured case had a halogen, a precursor or a large ligand, or was on Mo or a silicide.", "That check is of clean faces. Among spectators only two values were checked, water's binding among O on Ru and CO's barrier to burning among O on Rh (with 0.44 of a layer, against the measured 0.5), and the mean absolute error was 0.18 eV (20% of the mean size) in rev-vdW-DF2, 0.33 (37%) in r²SCAN+rVV10, 0.18 (21%) in optB88-vdW and 0.27 (30%) in RPBE. These are too few for a pass.", "A lower arrangement may exist. A fragment that is no step's reactant has seldom had such a start.", "Of 161 random states and tops on covered faces, a search twice as long from another seed found one lower by over 0.1 eV for 29 (18%), by 1.12 eV at most, and only a higher one for 25. It found one for 1 of the 2 that had none.", "In 14 random cases with no spin in the narrower cells, VASP's r²SCAN+rVV10 gave the saddles' heights over their two ends within 0.008 eV of this program's on average (1.0% of their mean size), and 0.04 eV at worst."], "outcome": "The top is a saddle that was converged on DFT's forces, with a negative curvature along its mode. DFT relaxations from its two sides gave the structures before and after it. Those could stop at 0.05 eV/Å, so either may be a shelf and no true minimum.", "top_above_the_reactants_eV": {"covered": {"rev-vdW-DF2": 1.41, "r²SCAN+rVV10": 1.52, "optB88-vdW": 1.44, "RPBE": 1.6, "range": "0.19 eV, 13% of their mean size (0.11 eV without RPBE)"}, "clean": {"rev-vdW-DF2": 1.18, "r²SCAN+rVV10": 1.24, "optB88-vdW": 1.22, "RPBE": 1.31}}, "top_above_the_free_molecule_eV": {"covered": {"rev-vdW-DF2": 0.61, "r²SCAN+rVV10": 0.58, "optB88-vdW": 0.58, "RPBE": 1.5, "range": "0.92 eV, 113% of their mean size (0.03 eV without RPBE)", "signs": "agree"}, "clean": {"rev-vdW-DF2": 0.16, "r²SCAN+rVV10": 0.04, "optB88-vdW": 0.18, "RPBE": 0.9}}, "top_above_the_products_eV": {"covered": {"rev-vdW-DF2": 2.76, "r²SCAN+rVV10": 2.97, "optB88-vdW": 2.79, "RPBE": 3.14, "range": "0.38 eV, 13% of their mean size (0.21 eV without RPBE)"}, "clean": {"rev-vdW-DF2": 2.53, "r²SCAN+rVV10": 2.73, "optB88-vdW": 2.53, "RPBE": 2.58}}, "reaction_energy_eV": {"covered": {"rev-vdW-DF2": -1.35, "r²SCAN+rVV10": -1.46, "optB88-vdW": -1.35, "RPBE": -1.54, "range": "0.19 eV, 13% of their mean size (0.11 eV without RPBE)", "signs": "agree"}, "clean": {"rev-vdW-DF2": -1.35, "r²SCAN+rVV10": -1.49, "optB88-vdW": -1.31, "RPBE": -1.27}}, "rise_of_the_top_from_the_clean_face_eV": {"rev-vdW-DF2": 0.45, "r²SCAN+rVV10": 0.54, "optB88-vdW": 0.41, "RPBE": 0.6, "range": "0.19 eV, 38% of their mean size (0.13 eV without RPBE)", "signs": "agree"}, "rates": {"about": "By transition-state theory, at kT/h over the highest in free energy of the top and the two sides, with no tunnelling, diffusion or count of equivalent paths. Where two fragments meet, a constant is per site, and is to be multiplied by both coverages. The adsorbate's atoms vibrate harmonically on a rigid slab, with imaginary modes and those under 50 cm⁻¹ raised to that, which understates the entropy of what is loosely bound. They leave out the layer's own vibrations and the entropy of its arrangements.", "°C": [200, 300, 400], "forward": {"rev-vdW-DF2_zero_point_change_to_the_top_eV": -0.12, "rev-vdW-DF2_prefactor_over_the_top_at_300_°C_per_s": "1.2e+12", "log10_rate_constant_per_s": {"rev-vdW-DF2": [-1.7, 0.7, 2.5], "r²SCAN+rVV10": [-2.8, -0.2, 1.7], "optB88-vdW": [-2.0, 0.5, 2.3], "RPBE": [-3.7, -0.9, 1.1], "range": [2.0, 1.6, 1.4], "range_without_RPBE": [1.1, 0.9, 0.8]}}, "backward": {"rev-vdW-DF2_zero_point_change_to_the_top_eV": 0.01, "rev-vdW-DF2_prefactor_over_the_top_at_300_°C_per_s": "2.3e+12", "log10_rate_constant_per_s": {"rev-vdW-DF2": [-17.2, -12.0, -8.4], "r²SCAN+rVV10": [-19.4, -13.8, -10.0], "optB88-vdW": [-17.5, -12.3, -8.6], "RPBE": [-21.2, -15.3, -11.2], "range": [4.0, 3.3, 2.8], "range_without_RPBE": [2.2, 1.8, 1.6]}}, "from_the_gas": {"about": "Of an ideal gas that is trapped at every collision, and then either leaves or takes this step, on 15 sites a nm². It assumes a free way to where the path begins, which may be a ready hole in the layer, so the real chance may be orders of magnitude lower.", "collisions_per_site_and_s_at_10_Pa": [14000.0, 13000.0, 12000.0], "log10_chance_per_collision_if_the_way_in_is_free": {"rev-vdW-DF2": [-9.7, -8.6, -7.8], "r²SCAN+rVV10": [-9.4, -8.4, -7.6], "optB88-vdW": [-9.4, -8.4, -7.6], "RPBE": [-19.2, -16.4, -14.5], "range": [9.8, 8.0, 6.9], "range_without_RPBE": [0.3, 0.2, 0.2]}}}, "in_rev-vdW-DF2": {"apart": {"CH3OH*": "O to 1 Ru", "CH3*": "C to 2 Ru; H to 1 Ru", "OH*": "O to 2 Ru"}, "along_the_path": {"before": {"eV_against_the_top_on_the_structures_mesh": -1.41, "parting_C1–O5_Å": 1.44, "bonded": "O to 1 Ru"}, "top": {"eV_against_the_top_on_the_structures_mesh": 0.0, "parting_C1–O5_Å": 1.84, "bonded": "C to 1 Ru; O to 1 Ru"}, "after": {"eV_against_the_top_on_the_structures_mesh": -2.09, "parting_C1–O5_Å": 3.06, "bonded": "C to 2 Ru; H to 1 Ru; O to 2 Ru"}}, "at_the_top": {"bonds_to_the_slab_Å": {"C1–Ru(s)": [2.23], "O5–Ru(s)": [2.16]}, "own_bonds_Å": {"C1–H2": 1.09, "C1–H3": 1.15, "C1–H4": 1.09, "O5–H6": 0.99}, "bader_charge_e": -0.26, "bader_charges_e": {"C1": -0.0, "H2": 0.06, "H3": 0.03, "H4": 0.04, "O5": -0.91, "H6": 0.52}, "work_function_eV": {"the_layer_alone": 4.18, "with_it": 4.0}, "wavenumbers_cm-1": "608i 94 148 166 226 338 350 637 767 785 851 1171 1275 1385 2445 3033 3122 3303", "to_the_nearest_spectators_Å": ["O5–H(l) 2.36", "H2–C(l) 2.72", "H3–H(l) 3.52"], "structure_Å": "C1 0.00 0.00 2.28; H2 -0.33 0.79 2.95; H3 1.07 0.20 1.93; H4 -0.06 -1.01 2.70; O5 -1.54 0.03 1.26; H6 -1.74 -0.93 1.06; Ru(s) 0.24 0.34 0.09; H(l) -2.58 2.13 1.51; C(l) 0.47 3.24 2.05; H(l) 4.06 -1.51 1.19"}}, "notes_on_the_results": {"doubts": ["The top is taken against the reactant's rearranged layer too."]}, "run_times": ["a search for a fragment's layers with the learned potential PET-MAD (160 atoms): 4,257 s on 16 vCPUs (AMD EPYC).", "anneals by molecular dynamics, and relaxations with a learned potential, and not DFT (110 atoms): 30 s on one shared H100.", "relaxations with a learned potential, and not DFT (110 atoms): 2 s on one shared H100.", "rev-vdW-DF2 relaxation of a slab in our DFT code, 5 runs (110 atoms): 142 to 421 s each on 16 vCPUs (AMD EPYC, Intel Xeon).", "rev-vdW-DF2 single point on a slab in our DFT code, with a search for lower electronic states, 5 runs (110 to 116 atoms): 81 to 1,195 s each on 16 vCPUs (AMD EPYC, Intel Xeon).", "a search for a fragment's poses with the learned potential PET-MAD (86 atoms): 232 s on 16 vCPUs (AMD EPYC).", "a search for a step's saddles with the learned potential PET-MAD, 5 runs (86 to 116 atoms): 1,663 to 3,451 s each on 16 vCPUs (AMD EPYC, Intel Xeon).", "a search for a fragment's poses among spectators with the learned potential PET-MAD (116 atoms): 492 s on 16 vCPUs (Intel Xeon).", "rev-vdW-DF2 search for a saddle and its ends in our DFT code, with the learned potential PET-MAD choosing the steps, 4 runs (116 atoms): 2,528 to 3,645 s each on 16 vCPUs (Intel Xeon).", "r²SCAN+rVV10 single point on a slab in our DFT code, with a search for lower electronic states, 3 runs (110 to 116 atoms): 295 to 1,089 s each on 16 vCPUs (AMD EPYC, Intel Xeon).", "optB88-vdW single point on a slab in our DFT code, with a search for lower electronic states, 3 runs (110 to 116 atoms): 73 to 169 s each on 16 vCPUs (AMD EPYC, Intel Xeon).", "RPBE single point on a slab in our DFT code, with a search for lower electronic states, 3 runs (110 to 116 atoms): 45 to 115 s each on 16 vCPUs (AMD EPYC, Intel Xeon).", "rev-vdW-DF2 force constants of an adsorbate by finite differences in our DFT code (116 atoms): 760 s on 16 vCPUs (AMD EPYC)."]}